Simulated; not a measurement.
{"formula": "Ba2V3O9", "space_group": "P2_1", "property": "a calculation that gave no result", "of": {"calculation": "a search for hops in a learned potential", "settings": {"ion": "O", "by": "vacancy"}}, "method": {"name": "a search for hops in a learned potential, for the crystal as relaxed in r²SCAN+U (U = 1 eV on V)", "program": "UPET 0.3.1, and the DFT code"}, "notes": ["The remaining notes are on the crystal's structure and ground state.", "r²SCAN+U can choose the wrong magnetic order, or give one to a crystal that really has none.", "A U can give moments to a compound with one d electron that really has none, as it does the metal SrVO₃, and VO₂, whose ions really pair."], "caution": "The crystal's structure or ground state is in some doubt; see the notes after the results.", "structure": {"cell": {"a": 8.344, "b": 5.884, "c": 9.366, "beta": 114.53}, "sites": [["Ba", "2a", 0.2045, 0, 0.0903], ["Ba", "2a", 0.2039, 0.5315, 0.7326], ["V", "2a", 0.0834, 0.5012, 0.3088], ["V", "2a", 0.4862, 0.5062, 0.183], ["V", "2a", 0.4771, 0.2289, 0.4909], ["O", "2a", 0.0095, 0.7384, 0.2003], ["O", "2a", 0.018, 0.2817, 0.1809], ["O", "2a", 0.0165, 0.9643, 0.5718], ["O", "2a", 0.2771, 0.5128, 0.0491], ["O", "2a", 0.3224, 0.5056, 0.425], ["O", "2a", 0.3397, 0.0113, 0.4253], ["O", "2a", 0.3788, 0.9902, 0.9074], ["O", "2a", 0.4818, 0.7605, 0.7019], ["O", "2a", 0.4738, 0.2537, 0.7018]], "relaxed_in": "r²SCAN+U (U = 1 eV on V)", "starting_structure": "a measured one from the Crystallography Open Database"}, "ground_state": {"method": "r²SCAN+U", "program": "dft", "energy_above_hull_meV_per_atom": 0, "magnetic_order": "antiferromagnetic"}, "notes_on_the_results": {"notes": ["No barrier is given for O by vacancies, since the search in the learned potential failed to reach the saddle of a hop that may decide the barrier. So DFT had no sound path to calculate. The search ran in the learned potential PET-OMat, in a supercell of 56 atoms that repeats every 9.6 Å, with the crystal's lattice held. The vacancy and its saddles were then relaxed again in a cell of 224 atoms (15.2 Å), whose energies are given. The potential has no notion of charge. The vacancy is lowest at O4 (1 atom of V has moved 1.3 Å). It is 0.08 eV higher at O3 (1 atom of V has moved 1.1 Å), 0.46 eV higher at O6, 1.21 eV higher at O5 and 1.41 eV higher at O7. A plain vacancy at O2 or O8 or O9 isn't stable. Energies are counted from the vacancy's lowest form. The vacancy's lowest hops are one from O4 to O6, in which 2 atoms move together, by 2.78 and 2.75 Å, with its saddle at 0.93 eV; one from O3 to O3, of 3.20 Å, at 1.36 eV; one from O3 to O6, in which 2 atoms move together, by 3.14 and 2.67 Å, at 1.79 eV; one from O3 to O1, of 2.76 Å, at 1.80 eV; one from O6 to O1, of 3.13 Å, at 1.80 eV. Of 80 candidate hops, 29 were followed to a saddle. As the potential relaxes them, without DFT, the hops that it followed to a saddle cross the crystal along b at 1.36 eV, which is at best an upper limit. That figure doesn't count as a value. Halfway along, and roughly relaxed by the potential in the smaller cell, one hop whose saddle wasn't reached lies at 0.33 eV. The search broke down there, so that is no result. Its band had its highest image at 3.40 eV when given up, which is no result either. Every barrier, place, length and energy here, but the perfect crystal's, comes from structures that the learned potential relaxed and DFT didn't. Fixed settings of the search for hops, unless a run says otherwise: BFGS relaxes the defect's forms to 0.015 eV/Å or for 150 steps, whichever comes first. Each hop is first relaxed halfway along, in up to 5 of the roomiest ways past the atoms in between. Only hops that may bear on a barrier, and a few more, get a band, by one of those ways. Another way gets one only if its middle lies below that band's top, so a lower way can be missed. A band starts with 5 to 9 images between its ends, and has springs of 1 eV/Å² and the improved tangent. FIRE moves it to 0.3 eV/Å or for 25 steps, and then, with its top image climbing and looser limits for the others, to 0.04 eV/Å or for 80 steps. A band that passes a resting place is split there. A top image that hasn't settled is then moved on its own, by BFGS. A hop is given up if its ends relax to other places, if over 0.12 eV/Å is left on its top image, or if an atom jumps over 2.2 Å between images. In a larger cell BFGS relaxes each form and saddle to 0.01 eV/Å or for 110 steps, with a saddle kept from moving along its unstable mode, or along its band if none is found. It counts as lost there if its fastest atom's distance to one of its 4 nearest neighbours changes by over 0.3 Å. Any band still running 120 minutes into the search is stopped, and so is any relaxation at 180 minutes. Fixed settings of the denser bands in PET-OMat: up to 12 hops that still have no saddle, and may decide the easiest path or the barrier that was asked for, get such bands from two starts, and keep the lower. Those have 7 to 35 images between their ends, whatever number the run has set, and springs of 5 eV/Å². FIRE moves them whole for up to 250 steps, and only then do their top images climb, by BFGS. They are given up 220 minutes into the search, and in this potential the search's other two limits on time are 180 minutes longer than usual. Within one search, any second potential only recalculates the energies, with no atom moved, and its figures aren't given here.", "The remaining notes are on the crystal's structure and ground state.", "In rougher runs, whose k-points may differ, another magnetic order lies only 2.5 meV per magnetic atom above the one that is given, and has a gap in r²SCAN+U that is about 0.4 eV narrower."]}, "run_times": {"this_calculation": ["The learned potential PET-OMat, relaxations and nudged elastic bands for a vacancy's hops, then single points of the smaller cell in MACE-MPA-0 (55 atoms, at least 29 paths, minima and saddles relaxed again with 223 atoms): 4.2 h on 16 vCPUs (AMD EPYC)."]}}